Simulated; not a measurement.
{"formula": "Er3CuSnS7", "space_group": "P6_3", "property": "surface energy and band edges", "of": {"face": "(1 1 -2 1)", "terminations": ["S, with S at 0.32 Å, S at 0.72 Å, Sn at 0.88 Å, Er (out of ErS) at 1.07 Å, ErS (out of Er2S) at 1.34 Å and CuS at 1.57 Å beneath it as cut", "Er (out of Er2S), with S (out of ErS) at 0.37 Å, S at 0.94 Å and S at 1.59 Å beneath it as cut"]}, "method": {"name": "r²SCAN on a slab", "program": "our DFT code"}, "notes": ["The cut isn't flat, but goes round some atoms.", "The cut breaks 12.2 Er–S (2.70 to 3.16 Å) and 0.8 Sn–S (2.40 Å) bonds per nm², besides 0.8 Er–Cu (3.11 Å) contacts, for the two new faces together.", "The slab's two sides differ, so its energy and stress are their means, and any pair of numbers is in the order of the terminations.", "The slab is bare and stoichiometric. A learned potential (PET-OMat) chose its cut.", "The values leave out spin–orbit coupling.", "The remaining notes are on the crystal's structure and ground state.", "Er is calculated as trivalent, with its 4f electrons held in the core, so their moment and levels are left out. Its PAW file is pslibrary's, regenerated with an added f projector that was set by agreement with VASP.", "r²SCAN puts Cu's and Ag's filled d levels too high, so such a compound's gap is typically 0.6 to 1.1 eV too narrow, and can close.", "The ground state's values with spin–orbit coupling are our DFT code's without it, plus the changes that VASP finds in r²SCAN, since our DFT code can't add it with our PAW files that hold 4f electrons in the core."], "caution": "Some of these results are doubtful; see the notes after them.", "values": {"mean_surface_energy_J_per_m2": null, "ionisation_energy_eV": null, "electron_affinity_eV": null}, "structure": {"cell": {"a": 9.634, "c": 6.234}, "sites": [["Er", "6c", 0.1553, 0.3604, 0], ["Cu", "2a", 0, 0, 0.1217], ["Sn", "2b", "1/3", "2/3", 0.4358], ["S", "2b", "1/3", "2/3", 0.8182], ["S", "6c", 0.0817, 0.5592, 0.2521], ["S", "6c", 0.1191, 0.2628, 0.5859]], "relaxed_in": "r²SCAN", "starting_structure": "a calculated one from the Materials Project", "slab": {"atoms": 120, "thickness_A": 19.1, "surface_cell": {"a": 11.47, "b": 11.47, "gamma": 93.3}}}, "ground_state": {"method": "r²SCAN", "program": "our DFT code", "energy_above_hull_meV_per_atom": 31, "magnetic_order_without_4f_moments": "none"}, "notes_on_the_results": {"notes": ["As cut, the slab has an electric field inside, from a polar cut or from charge that passes between its sides, and it wasn't relaxed. Another termination of this face needn't have one. Such a field tilts a slab's levels, and makes its energy depend on its thickness. So its figures are unreliable, and none is given as a value."], "on_the_method": {"known_error": "None applies, since it gives no value."}}, "run_times": {"this_property": ["The learned potential PET-OMat, first guess at the structure, which DFT may not use (24 atoms): 11 s on 4 vCPUs (AMD EPYC).", "The learned potential PET-OMat, screening and relaxations of candidate slabs, 5 runs (at most 128 atoms): from 76 s (1 face) to 7.6 min (13 faces) on 16 vCPUs (AMD EPYC), summing to 17 min.", "Our DFT code, r²SCAN relaxation in a fixed cell, 8 runs (cell with vacuum): from 34 s (48 atoms, 6 k-points, 5 steps) to 7.3 min (120 atoms, 3 k-points, 11 steps) on 16 vCPUs (Intel Xeon), summing to 17 min.", "Our DFT code, r²SCAN single point, 22 runs: from 23 s (72 atoms, 2 k-points, cell with vacuum) to 60 min (120 atoms, 25 k-points, cell with vacuum) on 16 vCPUs (Intel Xeon), summing to 2.6 h.", "Our DFT code, r²SCAN single point, 6 runs: from 47 s (24 atoms, 28 k-points) to 89 s (24 atoms, 30 k-points) on 4 vCPUs (Intel Xeon), summing to 6.2 min.", "Our DFT code, r²SCAN single point with band energies, 4 runs (bands at 14 k-points, cell with vacuum): from 2.2 min (72 atoms, 12 k-points) to 5.8 min (120 atoms, 8 k-points) on 16 vCPUs (Intel Xeon), summing to 16 min.", "Our DFT code, r²SCAN single point with band energies (24 atoms, 36 k-points, bands at 1 k-point): 51 s on 4 vCPUs (Intel Xeon).", "Our DFT code, HSE06 single point with band energies (24 atoms, 36 k-points, bands at 2 k-points): 4.9 min on 16 vCPUs (Intel Xeon).", "Our DFT code, HSE06 single point, 4 runs (cell with vacuum): from 35 min (48 atoms, 4 k-points) to 55 min (72 atoms, 2 k-points) on 16 vCPUs (Intel Xeon), summing to 2.8 h.", "Together these used 101 vCPU-hours.", "These runs were for 8 cuts of its faces together."]}}